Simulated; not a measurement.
{"formula": "CdIn4As4Se", "space_group": "R3m", "property": "vacancy", "of": {"defect": "As vacancy", "charge": 0}, "method": {"name": "r²SCAN+rVV10 supercell, relaxed in a fixed cell", "program": "dft", "known_error": "In 25 pure metals the vacancy's energy was 0.3 eV from the measured one on average and up to 1.1 eV off, and five vacancies other than O's in compounds with a gap were 0.2 to 1.1 eV too low; no alloy or metallic compound was checked, and of magnetic compounds only two oxides, whose O vacancies were 0.3 and 0.9 eV too high."}, "notes": ["Only the neutral defect was calculated, though in a crystal with a gap a charged one may cost less.", "An element's sites are numbered in the order in which the structure lists them."], "caution": "The crystal's structure or ground state is in some doubt; see the notes after the results.", "values": {"formation_energy_with_its_atom_put_in_its_element_eV": null, "element_as": null, "change_of_net_moment_muB": null}, "structure": {"cell": {"a": 4.299, "c": 52.852}, "sites": [["Cd", "3a", 0, 0, 0], ["In", "3a", 0, 0, 0.1983], ["In", "3a", 0, 0, 0.3986], ["In", "3a", 0, 0, 0.5978], ["In", "3a", 0, 0, 0.7984], ["As", "3a", 0, 0, 0.049], ["As", "3a", 0, 0, 0.2484], ["As", "3a", 0, 0, 0.4488], ["As", "3a", 0, 0, 0.8486], ["Se", "3a", 0, 0, 0.6474]], "relaxed_in": "r²SCAN+rVV10", "starting_structure": "a calculated one, made by putting other elements into a structure from the Materials Project or the Crystallography Open Database and relaxing it with the learned potential PET-OMat"}, "ground_state": {"method": "r²SCAN+rVV10", "program": "dft", "energy_above_hull_meV_per_atom": 8, "magnetic_order": "none"}, "notes_on_the_results": {"notes": ["Its energy isn't settled. The electrons or holes that it frees crowd the bands of so small a supercell, which can make its energy far too high. In a supercell of 70 atoms that repeats every 11.4 Å, the calculation gave 2.31 eV for the vacancy on As1, against grey As (space group R-3m). That is after 0.53 eV was taken off, by an estimate, for electrons or holes that crowd the bands. A lone vacancy's energy in this crystal may be very different, so nothing here counts as a value. A learned potential (PET-OMat) gave DFT its first guess.", "The remaining notes are on the crystal's structure and ground state.", "In r²SCAN+rVV10, a gap as narrow as this crystal's is often half the real one, or less."]}, "run_times": {"this_property": ["The learned potential PET-OMat, relaxations of a supercell with a vacancy (69 atoms, 4 defect positions): 51 s on 16 vCPUs (AMD EPYC).", "r²SCAN+rVV10 relaxation in a fixed cell, 9 runs (8 k-points): from 93 s (69 atoms, 5 steps) to 3.0 min (69 atoms, 12 steps) on 16 vCPUs (AMD EPYC), summing to 20 min.", "r²SCAN+rVV10 single point, 25 runs (69 atoms): from 36 s (8 k-points) to 3.3 min (24 k-points) on 16 vCPUs (AMD EPYC), summing to 46 min.", "r²SCAN+rVV10 single point, 2 runs (10 atoms): 26 s (56 k-points) and 71 s (168 k-points) on 4 vCPUs (Intel Xeon 6975P-C).", "Together these used 18 vCPU-hours.", "Its runs, timed or not, include those on the perfect crystal, but not any shared ones behind its element's energy."]}}